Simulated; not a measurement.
{"formula": "CuGaAl2", "space_group": "P4/mmm", "property": "plasma frequency and Fermi velocity", "method": {"name": "r²SCAN", "program": "The DFT code and BoltzTraP2 26.3.1", "known_error": "In our tests on 28 metals, its plasma frequencies missed the measured ones by 13% in the median and were mostly too high, most of all in the magnets Fe and FeSn, at 1.7 and 2.6 times the measured."}, "notes": ["BoltzTraP2 interpolated the bands from 767 irreducible k-points. The sums over the Fermi surface are at 300 K, without spin–orbit coupling. The plasma frequency is Drude's, unscreened. All electrons are taken to have one mean free path λ, which isn't calculated. Correlations that make electrons heavier are left out."], "values": {"plasma_frequency_eV": 9.84, "rms_fermi_velocity_1e5_m_per_s": 13.9, "resistivity_times_mean_free_path_1e-16_ohm_m2": 7.4, "lowest_plasma_frequency_eV": 8.82, "highest_plasma_frequency_eV": 10.32, "resistivity_times_mean_free_path_along_best_axis_1e-16_ohm_m2": 6.84, "resistivity_times_mean_free_path_along_worst_axis_1e-16_ohm_m2": 8.82}, "structure": {"cell": {"a": 2.791, "c": 7.637}, "sites": [["Cu", "1a", 0, 0, 0], ["Ga", "1b", 0, 0, 0.5], ["Al", "2h", 0.5, 0.5, 0.2177]], "relaxed_in": "r²SCAN", "starting_structure": "a calculated one from the Alexandria database"}, "ground_state": {"method": "r²SCAN", "program": "dft", "energy_above_hull_meV_per_atom": 107, "magnetic_order": "none"}, "notes_on_the_results": {"notes": ["The plasma frequency is 10.32 eV in the ab plane and 8.82 along c, with a root mean square of 9.84. On their own k-mesh, these sums have 0.29 states per eV and atom at the Fermi level.", "The resistivity times λ is 6.84 × 10⁻¹⁶ Ω m² in the ab plane and 8.82 along c, with a harmonic mean of 7.40."]}, "run_times": {"this_property": ["r²SCAN single point with band energies, 5 runs (4 atoms, 726 k-points): from 7 s (bands at 126 k-points) to 11 s (bands at 767 k-points) on 4 vCPUs (AMD EPYC), summing to 42 s.", "BoltzTraP2, band interpolation and Boltzmann transport, 3 runs (4 atoms, 4 bands): from 8 s (315 irreducible k-points) to 12 s (767 irreducible k-points) on 4 vCPUs (Intel Xeon), summing to 29 s.", "Together these used 4.7 vCPU-minutes."]}}